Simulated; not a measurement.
{"formula": "Ni7PtSi8", "space_group": "P-1", "property": "vacancy", "of": {"defect": "Pt vacancy", "charge": 0}, "method": {"name": "r²SCAN supercell, relaxed in a fixed cell", "program": "dft", "known_error": "In 25 pure metals the vacancy's energy was 0.3 eV from the measured one on average and up to 1.1 eV off; no alloy or metallic compound was checked, and of magnetic compounds only two oxides, whose O vacancies were 0.3 and 0.9 eV too high."}, "notes": ["It is in a supercell of 64 atoms that repeats every 8.8 Å.", "In the compound the chemical potential of Pt is at most its element's, and wherever it is lower, the vacancy costs less by as much.", "The values leave out spin–orbit coupling."], "values": {"formation_energy_with_its_atom_put_in_its_element_eV": 2.59, "the_same_with_no_atom_moved_eV": 3.27, "element_as": "fcc Pt (space group Fm-3m)", "change_of_net_moment_muB": 0.0}, "structure": {"cell": {"a": 7.656, "b": 7.673, "c": 8.5, "alpha": 114.29, "beta": 114.22, "gamma": 95.03}, "sites": [["Ni", "2i", 0.0292, 0.3394, 0.3762], ["Ni", "2i", 0.1637, 0.9691, 0.6253], ["Ni", "2i", 0.2244, 0.914, 0.1265], ["Ni", "2i", 0.279, 0.5909, 0.8706], ["Ni", "2i", 0.3424, 0.53, 0.3794], ["Ni", "2i", 0.4132, 0.2199, 0.1277], ["Ni", "2i", 0.4682, 0.1573, 0.6195], ["Pt", "2i", 0.0911, 0.2807, 0.8744], ["Si", "2i", 0.066, 0.6376, 0.386], ["Si", "2i", 0.1123, 0.1903, 0.1305], ["Si", "2i", 0.1407, 0.067, 0.3815], ["Si", "2i", 0.2114, 0.6211, 0.1369], ["Si", "2i", 0.3071, 0.8889, 0.8759], ["Si", "2i", 0.3626, 0.4452, 0.6254], ["Si", "2i", 0.4018, 0.3054, 0.8744], ["Si", "2i", 0.4431, 0.8617, 0.6256]], "relaxed_in": "r²SCAN", "starting_structure": "an ordered model of a disordered alloy, made by putting other elements into a structure from the Materials Project or the Crystallography Open Database and relaxing it with the learned potential PET-OMat"}, "ground_state": {"method": "r²SCAN", "program": "dft", "energy_above_hull_meV_per_atom": 6, "magnetic_order": "none"}, "notes_on_the_results": {"notes": ["Relaxing moves the nearest atoms: 6 Si by 0.10 to 0.25 Å inwards; 4 Ni by 0.02 Å inwards on average.", "A learned potential (PET-OMat) gave DFT its first guess, and found no other low minimum by pushing the atoms around this vacancy."]}, "run_times": {"this_property": ["The learned potential PET-OMat, relaxations of a supercell with a vacancy (63 atoms, 1 defect position): 44 s on 16 vCPUs (AMD EPYC).", "r²SCAN relaxation in a fixed cell, 2 runs (3×3×3 k-mesh, 5 steps): 84 s (63 atoms) and 92 s (64 atoms) on 16 vCPUs (AMD EPYC).", "r²SCAN single point, 4 runs: from 2.2 min (63 atoms, 3×3×3 k-mesh, spin-polarised) to 5.2 min (32 atoms, 400 k-points) on 16 vCPUs, summing to 15 min.", "r²SCAN single point, 2 runs: 35 s (32 atoms, 54 k-points) and 4.2 min (63 atoms, 3×3×3 k-mesh) on 4 vCPUs.", "Together these used 5.2 vCPU-hours.", "Its runs, timed or not, include those on the perfect crystal, but not any shared ones behind its element's energy."]}}